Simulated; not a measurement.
{"formula": "NbNi14Sn", "space_group": "P4/mmm", "property": "Mössbauer parameters", "of": {"nucleus": "119Sn"}, "method": {"name": "r²SCAN", "program": "dft", "known_error": "In our tests its isomer shifts missed 27 measured ones by 0.12 mm/s on average, and its splittings were typically a quarter off, and too large for tin(II)."}, "notes": ["The parameters are for atoms at rest. Velocities are for the γ ray of 23.87 keV. The splitting has the sign of eQVzz, for the excited level's tabulated quadrupole moment Q of −132 mb (Stone, IAEA, INDC(NDS)-0833, 2021).", "The hyperfine field rests on the calculated magnetic order, leaves out its orbital and dipolar parts, and isn't given as a value. At Sb in Pd₂MnSb it was 15% too large (Phys. Rev. C 13, OSTI 7362589).", "The isomer shift is against CaSnO₃ or SnO₂, from the density at the nucleus by a straight line that is fitted to the measured shifts of 27 sites. How well it ranks similar crystals hasn't been tested.", "Spin–orbit coupling is left out, which can move the gradients at and beside Sn. In our tests it moved some heavy elements' by next to nothing, and Bi's in Bi₂Se₃ by over half.", "The gradients are those of the magnetic state, whose order, uneven filling of the orbitals or slight distortion can give a site a gradient or an asymmetry that the structure's symmetry forbids.", "The remaining notes are on the crystal's structure and ground state.", "r²SCAN can give a metal moments that are too large, or that the real one lacks, and can choose the wrong order."], "caution": "The crystal's structure or ground state is in some doubt; see the notes after the results.", "values": {"sites": {"Sn": {"isomer_shift_mm_per_s": 1.2, "quadrupole_splitting_mm_per_s": -0.12, "Vzz_1e21_V_per_m2": 1.4, "asymmetry": 0.66, "Vzz_axis": "along c", "contact_hyperfine_field_T": null}}}, "structure": {"cell": {"a": 5.082, "c": 7.086}, "sites": [["Nb", "1a", 0, 0, 0], ["Ni", "1b", 0, 0, 0.5], ["Ni", "1d", 0.5, 0.5, 0.5], ["Ni", "2e", 0, 0.5, 0.5], ["Ni", "2f", 0, 0.5, 0], ["Ni", "8r", 0.2474, 0.2474, 0.2633], ["Sn", "1c", 0.5, 0.5, 0]], "relaxed_in": "r²SCAN", "starting_structure": "a calculated one from the Alexandria database"}, "ground_state": {"method": "r²SCAN", "program": "dft", "energy_above_hull_meV_per_atom": 53, "magnetic_order": "ferromagnetic", "kind_of_order_is_decided_in_this_method": false}, "notes_on_the_results": {"notes": ["At Sn the calculation gives a contact hyperfine field of +0.7 T, counted as positive along the crystal's net spin moment.", "By Löwdin's projections, Sn's valence shell holds 1.38 s and 3.21 p electrons, of which the p orbital along the axis of Vzz holds 1.08 electrons, and the two across it 1.07 each on average. These counts move charge from anions to cations, so they compare only between sites with like neighbours, and to about 0.03 electron. In our tests an imbalance of under 0.2 electron followed the gradient poorly. In a few test crystals an s electron was worth about +3.6 mm/s of shift, and a p electron −0.4.", "The remaining notes are on the crystal's structure and ground state.", "The magnetic order is undecided, since the lowest states are too close to rank with confidence.", "In its magnetic order, a distortion shifts atoms by up to 0.01 Å, which is averaged out in the structure that is given."]}, "run_times": {"this_property": ["r²SCAN single point with electric field gradients, 2 runs (16 atoms, spin-polarised): 2.9 min (490 k-points) and 4.1 min (972 k-points) on 16 vCPUs (Intel Xeon).", "r²SCAN single point (16 atoms, 1,176 k-points, spin-polarised): 6.4 min on 16 vCPUs (Intel Xeon).", "Together these used 3.6 vCPU-hours."]}}